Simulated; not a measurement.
{"formula": "HfCo2SiB", "space_group": "I4mm", "property": "plasma frequency and Fermi velocity", "method": {"name": "r²SCAN", "program": "The DFT code and BoltzTraP2 26.3.1", "known_error": "In our tests on 28 metals, its plasma frequencies missed the measured ones by 13% in the median and were mostly too high, most of all in the magnets Fe and FeSn, at 1.7 and 2.6 times the measured."}, "notes": ["BoltzTraP2 interpolated the bands from 330 irreducible k-points. The sums over the Fermi surface are at 300 K, without spin–orbit coupling. The plasma frequency is Drude's, unscreened. All electrons are taken to have one mean free path λ, which isn't calculated. Correlations that make electrons heavier are left out.", "The remaining notes are on the crystal's structure and ground state.", "r²SCAN puts the magnetic metals Cr, Fe and Co too low in energy beside many of their compounds, so one that has been made can seem unstable, most of all where that element is among its competing phases."], "values": {"plasma_frequency_eV": 4.5, "rms_fermi_velocity_1e5_m_per_s": 4.33, "resistivity_times_mean_free_path_1e-16_ohm_m2": 12.3, "lowest_plasma_frequency_eV": 3.76, "highest_plasma_frequency_eV": 5.71, "resistivity_times_mean_free_path_along_best_axis_1e-16_ohm_m2": 8.65, "resistivity_times_mean_free_path_along_worst_axis_1e-16_ohm_m2": 15.5}, "structure": {"cell": {"a": 3.581, "c": 8.963}, "sites": [["Hf", "2a", 0, 0, 0], ["Co", "4b", 0, 0.5, 0.2308], ["Si", "2a", 0, 0, 0.3762], ["B", "2a", 0, 0, 0.6147]], "relaxed_in": "r²SCAN", "starting_structure": "a calculated one from the Open Quantum Materials Database"}, "ground_state": {"method": "r²SCAN", "program": "dft", "energy_above_hull_meV_per_atom": 68, "magnetic_order": "none"}, "notes_on_the_results": {"notes": ["The plasma frequency is 3.76 eV in the ab plane and 5.71 along c, with a root mean square of 4.50. On their own k-mesh, these sums have 0.48 states per eV and atom at the Fermi level.", "The resistivity times λ is 15.5 × 10⁻¹⁶ Ω m² in the ab plane and 8.65 along c, with a harmonic mean of 12.3."]}, "run_times": {"this_property": ["r²SCAN single point with band energies, 3 runs (5 atoms, 864 k-points): from 13 s (bands at 153 k-points) to 21 s (bands at 320 k-points) on 4 vCPUs (AMD EPYC), summing to 53 s.", "BoltzTraP2, band interpolation and Boltzmann transport, 2 runs (5 atoms, 5 bands): 7 s (153 irreducible k-points) and 7 s (330 irreducible k-points) on 4 vCPUs (AMD EPYC).", "Together these used 4.5 vCPU-minutes."]}}